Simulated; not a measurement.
{"series": "Sb_ad in monolayer WSe₂", "what_changes": "the biaxial strain", "about": "These values are gathered from the members' own records, and the series may have further members that aren't given here. A pair of members is compared in the methods that have both. The methods disagree on it if two put it in opposite orders, each by more than any stated margin, and it's otherwise too close to tell if one is within that margin. Signs are counted likewise. A percentage is null where the mean size is within the margin. Agreement between methods doesn't show that they're right.", "quantities": [{"quantity": "the neutral defect's formation energy, with every element from its own phase, in eV", "methods_and_checks": ["Plane-wave DFT, of single defects or pairs in free-standing monolayers, in cells of 72 to 252 sites at Γ, with no spin–orbit coupling. Each charge's lowest shape and spin was searched for, and charged cells are corrected to a lone defect. HSE06, r²SCAN+rVV10 and rev-vdW-DF2 are relaxed on their own lattices. The screened hybrid, whose exact exchange follows the sheet's screening, is a single point on HSE06's structure. X_Y is X on a site of Y, v a vacancy, ad an adatom and i an interstitial. The levels missed their lab check, by about 15% of the gap against 12 that were measured on substrates, and ordered those no better than chance. HSE06's type of doping was right in 24 of 26 cases. No formation energy was checked against a measurement."], "members": [{"member": "-2%", "note": "At the charge 0, r²SCAN+rVV10 has another shape or spin than HSE06, and rev-vdW-DF2 starts from that.", "HSE06": 2.46, "r²SCAN+rVV10": 2.54, "rev-vdW-DF2": 2.62}, {"member": "0%", "note": "At the charge 0, r²SCAN+rVV10 has another shape or spin than HSE06, and rev-vdW-DF2 starts from that.", "HSE06": 2.46, "r²SCAN+rVV10": 2.54, "rev-vdW-DF2": 2.62}, {"member": "+2%", "note": "At the charge 0, r²SCAN+rVV10 has another shape or spin than HSE06, and rev-vdW-DF2 starts from that.", "HSE06": 2.45, "r²SCAN+rVV10": 2.54, "rev-vdW-DF2": 2.62}, {"member": "+4%", "note": "At the charge 0, r²SCAN+rVV10 has another shape or spin than HSE06, and rev-vdW-DF2 starts from that.", "HSE06": 2.45, "r²SCAN+rVV10": 2.53, "rev-vdW-DF2": 2.61}], "agreement": {"margin": 0.1, "all methods": {"on_each_member's_sign": {"agree": 4, "disagree": 0}, "on_each_pair's_order": {"agree": 0, "disagree": 0, "too_close_to_tell": 6}}, "r²SCAN+rVV10 against HSE06": {"on_each_member's_sign": {"agree": 4, "disagree": 0}, "on_each_pair's_order": {"agree": 0, "disagree": 0, "too_close_to_tell": 6}, "mean_difference": 0.0825, "mean_absolute_difference_as_percent_of_the_mean_size": 3.4, "mean_absolute_difference_in_changes_between_members_as_percent_of_their_mean_size": null}, "rev-vdW-DF2 against HSE06": {"on_each_member's_sign": {"agree": 4, "disagree": 0}, "on_each_pair's_order": {"agree": 0, "disagree": 0, "too_close_to_tell": 6}, "mean_difference": 0.162, "mean_absolute_difference_as_percent_of_the_mean_size": 6.6, "mean_absolute_difference_in_changes_between_members_as_percent_of_their_mean_size": null}}}, {"quantity": "the (+1/0) level, in eV above the middle of each method's own gap", "methods_and_checks": ["Plane-wave DFT, of single defects or pairs in free-standing monolayers, in cells of 72 to 252 sites at Γ, with no spin–orbit coupling. Each charge's lowest shape and spin was searched for, and charged cells are corrected to a lone defect. HSE06, r²SCAN+rVV10 and rev-vdW-DF2 are relaxed on their own lattices. The screened hybrid, whose exact exchange follows the sheet's screening, is a single point on HSE06's structure. X_Y is X on a site of Y, v a vacancy, ad an adatom and i an interstitial. The levels missed their lab check, by about 15% of the gap against 12 that were measured on substrates, and ordered those no better than chance. HSE06's type of doping was right in 24 of 26 cases. No formation energy was checked against a measurement."], "members": [{"member": "-2%", "note": "HSE06's gap is 2.15 eV. At the charge 0, r²SCAN+rVV10 has another shape or spin than HSE06, and rev-vdW-DF2 starts from that.", "HSE06": -1.0, "screened hybrid": -0.95, "r²SCAN+rVV10": -0.86, "rev-vdW-DF2": -0.75}, {"member": "0%", "note": "HSE06's gap is 2.08 eV. At the charge 0, r²SCAN+rVV10 has another shape or spin than HSE06, and rev-vdW-DF2 starts from that.", "HSE06": -0.88, "screened hybrid": -0.83, "r²SCAN+rVV10": -0.75, "rev-vdW-DF2": -0.71}, {"member": "+2%", "note": "HSE06's gap is 1.79 eV. At the charge 0, r²SCAN+rVV10 has another shape or spin than HSE06, and rev-vdW-DF2 starts from that.", "HSE06": -0.63, "screened hybrid": -0.6, "r²SCAN+rVV10": -0.52, "rev-vdW-DF2": -0.51}, {"member": "+4%", "note": "HSE06's gap is 1.49 eV. At the charge 0, r²SCAN+rVV10 has another shape or spin than HSE06, and rev-vdW-DF2 starts from that.", "HSE06": -0.43, "screened hybrid": -0.4, "r²SCAN+rVV10": -0.37, "rev-vdW-DF2": -0.35}], "agreement": {"margin": 0.1, "all methods": {"on_each_member's_sign": {"agree": 4, "disagree": 0}, "on_each_pair's_order": {"agree": 5, "disagree": 0, "too_close_to_tell": 1}}, "screened hybrid against HSE06": {"on_each_member's_sign": {"agree": 4, "disagree": 0}, "on_each_pair's_order": {"agree": 6, "disagree": 0}, "mean_difference": 0.04, "mean_absolute_difference_as_percent_of_the_mean_size": 5.4, "mean_absolute_difference_in_changes_between_members_as_percent_of_their_mean_size": 4.1}, "r²SCAN+rVV10 against HSE06": {"on_each_member's_sign": {"agree": 4, "disagree": 0}, "on_each_pair's_order": {"agree": 6, "disagree": 0}, "mean_difference": 0.11, "mean_absolute_difference_as_percent_of_the_mean_size": 15.0, "mean_absolute_difference_in_changes_between_members_as_percent_of_their_mean_size": 13.3}, "rev-vdW-DF2 against HSE06": {"on_each_member's_sign": {"agree": 4, "disagree": 0}, "on_each_pair's_order": {"agree": 5, "disagree": 0, "too_close_to_tell": 1}, "mean_difference": 0.155, "mean_absolute_difference_as_percent_of_the_mean_size": 21.1, "mean_absolute_difference_in_changes_between_members_as_percent_of_their_mean_size": 28.6}}}, {"quantity": "the (0/-1) level, in eV above the middle of each method's own gap", "methods_and_checks": ["Plane-wave DFT, of single defects or pairs in free-standing monolayers, in cells of 72 to 252 sites at Γ, with no spin–orbit coupling. Each charge's lowest shape and spin was searched for, and charged cells are corrected to a lone defect. HSE06, r²SCAN+rVV10 and rev-vdW-DF2 are relaxed on their own lattices. The screened hybrid, whose exact exchange follows the sheet's screening, is a single point on HSE06's structure. X_Y is X on a site of Y, v a vacancy, ad an adatom and i an interstitial. The levels missed their lab check, by about 15% of the gap against 12 that were measured on substrates, and ordered those no better than chance. HSE06's type of doping was right in 24 of 26 cases. No formation energy was checked against a measurement."], "members": [{"member": "-2%", "note": "HSE06's gap is 2.15 eV. At the charge 0, r²SCAN+rVV10 has another shape or spin than HSE06, and rev-vdW-DF2 starts from that.", "HSE06": 1.14, "screened hybrid": 1.08, "r²SCAN+rVV10": 0.92, "rev-vdW-DF2": 0.59}, {"member": "0%", "note": "HSE06's gap is 2.08 eV. At the charge 0, r²SCAN+rVV10 has another shape or spin than HSE06, and rev-vdW-DF2 starts from that.", "HSE06": 1.25, "screened hybrid": 1.19, "r²SCAN+rVV10": 1.03, "rev-vdW-DF2": 0.65}, {"member": "+2%", "note": "No such level was found in or near the gap."}, {"member": "+4%", "note": "No such level was found in or near the gap."}], "agreement": {"margin": 0.1, "all methods": {"on_each_member's_sign": {"agree": 2, "disagree": 0}, "on_each_pair's_order": {"agree": 0, "disagree": 0, "too_close_to_tell": 1}}, "screened hybrid against HSE06": {"on_each_member's_sign": {"agree": 2, "disagree": 0}, "on_each_pair's_order": {"agree": 1, "disagree": 0}, "mean_difference": -0.06, "mean_absolute_difference_as_percent_of_the_mean_size": 5.0, "mean_absolute_difference_in_changes_between_members_as_percent_of_their_mean_size": 0.0}, "r²SCAN+rVV10 against HSE06": {"on_each_member's_sign": {"agree": 2, "disagree": 0}, "on_each_pair's_order": {"agree": 1, "disagree": 0}, "mean_difference": -0.22, "mean_absolute_difference_as_percent_of_the_mean_size": 18.4, "mean_absolute_difference_in_changes_between_members_as_percent_of_their_mean_size": 0.0}, "rev-vdW-DF2 against HSE06": {"on_each_member's_sign": {"agree": 2, "disagree": 0}, "on_each_pair's_order": {"agree": 0, "disagree": 0, "too_close_to_tell": 1}, "mean_difference": -0.575, "mean_absolute_difference_as_percent_of_the_mean_size": 48.1, "mean_absolute_difference_in_changes_between_members_as_percent_of_their_mean_size": 45.5}}}]}